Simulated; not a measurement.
{"formula": "AgCrTeO6", "space_group": "Cc", "property": "piezoelectric response", "method": {"name": "r²SCAN, from the Berry phases and stresses of strained cells, the Born charges and the vibrations at Γ, at 0 K, with those charges from Berry phases, and with the electronic permittivity in HSE06, in its magnetic order", "program": "dft", "known_error": "In our tests of r²SCAN on three crystals like wurtzite, d₃₃ was 2 to 20% from the measured one, and a soft crystal's coefficients, or those whose electrons' and atoms' parts largely cancel, can be much further off; none of those tests was on a magnet."}, "notes": ["Perturbation theory here doesn't take r²SCAN with spin, so the electronic permittivity, on which k² and g rest in part, is HSE06's. In our tests HSE06's electronic permittivity was 5% below the measured one in MnO, and 7 to 25% below PBEsol+U's in four oxides.", "The coefficients are the independent ones of one domain, in Voigt's notation, with x along a and y in the plane of a and b. e is for a held strain, and d for a free crystal. Both change sign in the inverted crystal.", "The values leave out spin–orbit coupling.", "The remaining notes are on the crystal's structure and ground state.", "r²SCAN can choose the wrong magnetic order, or give one to a crystal that really has none."], "caution": "The crystal's structure or ground state is in some doubt; see the notes after the results.", "structure": {"cell": {"a": 5.096, "b": 8.84, "c": 9.589, "beta": 93.42}, "sites": [["Ag", "4a", 0, 0.0018, 0], ["Cr", "4a", 0.0032, 0.3528, 0.2467], ["Te", "4a", 0.002, 0.3062, 0.7463], ["O", "4a", 0.1439, 0.4751, 0.8529], ["O", "4a", 0.1941, 0.1589, 0.8593], ["O", "4a", 0.1941, 0.2186, 0.354], ["O", "4a", 0.3037, 0.3389, 0.1313], ["O", "4a", 0.3068, 0.2781, 0.6369], ["O", "4a", 0.362, 0.0254, 0.1374]], "relaxed_in": "r²SCAN", "starting_structure": "a calculated one from the Open Quantum Materials Database"}, "values": {"largest_longitudinal_e_C_per_m2": 0.58, "largest_longitudinal_d_pC_per_N": 5.6, "largest_shear_d_pC_per_N": 8.5, "size_of_hydrostatic_d_pC_per_N": 2.7, "largest_longitudinal_g_mV_m_per_N": 38.5, "largest_thickness_coupling_k2_percent": 1.9, "largest_shear_thickness_coupling_k2_percent": 2.1, "largest_clamped_film_e31f_C_per_m2": 0.54, "largest_harvesting_figure_GPa": 2.0, "e_C_per_m2": {"e11": 0.54, "e12": -0.15, "e13": -0.03, "e15": 0.01, "e24": 0.04, "e26": -0.22, "e31": 0.17, "e32": -0.2, "e33": 0.47, "e35": 0.23}, "d_pC_per_N": {"d11": 3.0, "d12": -1.9, "d13": -0.9, "d15": -0.1, "d24": 1.0, "d26": -4.4, "d31": 0.3, "d32": -1.9, "d33": 4.3, "d35": 7.2}, "elastic_constants_GPa": {"C11": 273, "C12": 118, "C13": 56.0, "C22": 242, "C23": 49.0, "C33": 111, "C44": 28.2, "C55": 26.5, "C66": 48.7, "C15": 9.9, "C25": 1.2, "C35": 9.5, "C46": -2.5}}, "ground_state": {"method": "r²SCAN", "program": "dft", "energy_above_hull_meV_per_atom": 59, "magnetic_order": "antiferromagnetic"}, "notes_on_the_results": {"notes": ["The longitudinal e is largest in size along (x, y, z) = (0.63, 0.00, 0.78), at +0.58 C/m². Of that, +0.21 comes from the electrons with the atoms held, and +0.37 from the atoms' shifts, to which the vibration at 570 cm⁻¹ (92% O, by kinetic energy) gives +0.27.", "A plate's most nearly longitudinal thickness vibration has a coupling k² of up to 1.9%, with the plate's normal along (x, y, z) = (0.20, 0.00, 0.98). Along it, the static permittivity with the cell held is 15.0, and the stiffness against stretching is 118 GPa. A shear thickness vibration's k² is up to 2.1%, with the normal along (x, y, z) = (−0.45, 0.00, 0.89). Its motion is along (x, y, z) = (0.82, 0.00, 0.57), with an e of 0.35 C/m² in size and a stiffness at zero field of 52.3 GPa. The static permittivity along that normal is 12.0.", "In a film that its substrate holds in the plane, the transverse coefficient e₃₁,f, which is the charge on its faces for a stretch in the plane, is up to 0.54 C/m² in size, with the film's normal along (x, y, z) = (0.48, 0.00, 0.88). With that normal, e₃₁,f is −0.54 C/m² for a stretch along (x, y, z) = (0.00, 1.00, 0.00), against −0.16 for one across that. Of the −0.54, −0.28 comes from the electrons with the atoms held, and −0.26 from the atoms' shifts. The harvesting figure e₃₁,f²/ε is up to 2.0 GPa, with the normal along (x, y, z) = (0.32, 0.00, 0.95), where the film's relative permittivity is 16.3.", "In size, the largest longitudinal d is 5.6 pC/N, along (x, y, z) = (0.40, 0.00, 0.92). The largest voltage coefficient g of a plate with electrodes on its faces, which is d over the free crystal's permittivity, both along its normal, is 38.5 mV m/N, along (x, y, z) = (0.25, 0.00, 0.97). The largest shear coefficient of any cut is 8.5 pC/N in size, with the field along (x, y, z) = (−0.30, 0.00, 0.95), and the shear in a plane that contains the field. The hydrostatic coefficient, which is the polarisation that an equal pressure on all sides gives, is 2.7 pC/N in size.", "For comparison, the crystal was relaxed again and calculated wholly in PBEsol, with a U of 5 eV on Ag and 2.8 eV on Cr. Its volume there is 1.0% larger. Its gap on the k-mesh is then 0.30 eV. That gives a largest longitudinal e of 1.56 C/m² and d of 18.1 pC/N. That relaxation, and any run in PBEsol with phonons or Berry phases, count in this record's times, but not in its values.", "The remaining notes are on the crystal's structure and ground state.", "The crystal's relaxation began in space group P-31c with 18 atoms in the primitive cell, and didn't keep that symmetry.", "Without a U, the gap in r²SCAN of a compound with moments on an open d shell can be several times too narrow."]}, "run_times": {"this_property": ["r²SCAN finite-difference Γ-point phonons with their ground state (18 atoms, 180 k-points, spin-polarised): 36 min on 16 vCPUs (AMD EPYC).", "r²SCAN single point with Berry-phase polarisation, 64 runs (18 atoms, spin-polarised): from 39 s (256 k-points) to 2.1 min (405 k-points) on 16 vCPUs (AMD EPYC), summing to 61 min.", "HSE06 single point (18 atoms, 45 k-points, spin-polarised): 73 s on 16 vCPUs (AMD EPYC).", "HSE06 DFPT permittivity and Born charges with their ground state (18 atoms, 45 k-points, further k-points of its own for the field's response, spin-polarised): 14 min on 32 vCPUs (AMD EPYC).", "PBEsol+U single point, 10 runs (18 atoms, spin-polarised): from 13 s (30 k-points, light settings) to 37 s (48 k-points) on 4 vCPUs (AMD EPYC), summing to 4.2 min.", "PBEsol+U single point, 2 runs (18 atoms, spin-polarised): 34 s (180 k-points) and 42 s (240 k-points) on 16 vCPUs (AMD EPYC).", "PBEsol+U search for the lowest filling of the orbitals, 2 runs (18 atoms, 12 k-points, spin-polarised, light settings): 11 to 61 s each on 4 vCPUs (AMD EPYC).", "PBEsol+U relaxation (18 atoms, 108 k-points, spin-polarised, 7 steps): 48 s on 16 vCPUs (AMD EPYC).", "PBEsol+U single point with band energies, 2 runs (18 atoms, 180 k-points, spin-polarised): 41 s (bands at 91 k-points) and 69 s (bands at 308 k-points) on 16 vCPUs (AMD EPYC).", "PBEsol+U DFPT Γ-point phonons, permittivity and Born charges with their ground state (18 atoms, 180 k-points, further k-points of its own for the field's response, spin-polarised): 16 min on 16 vCPUs (AMD EPYC).", "PBEsol+U single point with Berry-phase polarisation, 9 runs (18 atoms, 405 k-points, spin-polarised): 67 to 91 s each on 16 vCPUs (AMD EPYC), summing to 12 min.", "Together these used 42 vCPU-hours."]}}